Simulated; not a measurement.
{"formula": "NiAuSe2", "space_group": "P6_3/mmc", "property": "orbital make-up of the electronic states", "method": {"name": "r²SCAN, with Löwdin's projections of the states", "program": "our DFT code", "known_error": "In our tests on 61 crystals, our DFT code and VASP agreed within 0.05 eV on a centre and 1 point on a share nine times in ten, but another choice of orbitals often changes a share by 10 to 60% of itself, and typically moves a centre by 0.1 eV, or by 0.3 for an early metal's d and 0.7 for a metal's p."}, "notes": ["Our DFT code projects the states on free atoms' orbitals, made orthogonal by Löwdin's method, and our own script averages over energy, so counts and shares are approximate.", "A shell's centre is the mean energy of the middle 80% of its filled states, over all its element's atoms, and its marks are the means around their 10% and 90% points. Its count includes its share of the bonds, so a formally empty shell has one too.", "Energies are from the Fermi level, and states are counted down to −12 eV, or −17 for Se 4p. A shell may have gaps between its marks, so its centre is a mean and needn't be a level. Weight in a distant band can pull a mark far out, and the centre too.", "Densities of states are of both spins, and are converged to about 5%, except beside narrow peaks and in dips. Those at the Fermi level are averaged over about 0.1 eV, so beside a steep edge they take in its tail.", "The rest of the states lies in shells that aren't named, such as most elements' outer s, or in no orbital, as between the atoms. Most metals' empty p shells aren't projected on, so their neighbours' counts and shares take in part of that weight.", "These states are calculated without spin–orbit coupling, which would split Au 5d and Se 4p.", "The remaining notes are on the crystal's structure and ground state.", "Without a U, r²SCAN can turn an insulating sulfide or selenide with moments into a metal, as r²SCAN did GaV₄S₈ in our tests, though most such metals had no gap in HSE06 either.", "r²SCAN can give a metal moments that are too large, or that the real one lacks, and can choose the wrong order."], "structure": {"cell": {"a": 3.578, "c": 14.746}, "sites": [["Ni", "2a", 0, 0, 0], ["Au", "2c", "1/3", "2/3", 0.25], ["Se", "4f", "1/3", "2/3", 0.086]], "relaxed_in": "r²SCAN", "starting_structure": "a calculated one from the Alexandria database"}, "values": {"filled_shells": {"Ni 3d": {"electrons_per_atom": 8.6, "centre_eV": -2.61, "lower_mark_eV": -4.5, "upper_mark_eV": -1.4}, "Au 5d": {"electrons_per_atom": 9.6, "centre_eV": -3.36, "lower_mark_eV": -5.0, "upper_mark_eV": -2.1}, "Se 4p": {"electrons_per_atom": 4.5, "centre_eV": -3.73, "lower_mark_eV": -6.4, "upper_mark_eV": -0.9}}, "states_at_the_fermi_level_per_eV_per_atom": 0.3, "mean_states_per_eV_per_atom_in_ranges_from_the_fermi_level": {"−1.5 to 0 eV": 0.54, "−0.3 to 0 eV": 0.42, "0 to 0.3 eV": 0.21, "0 to 1.5 eV": 0.4}, "shares_at_the_fermi_level_percent": {"Se 4p": 60, "Ni 3d": 24, "Au 5d": 6, "the rest": 9}, "states_at_the_fermi_level_per_eV_per_atom_of_its_element": {"Ni 3d": 0.29, "Au 5d": 0.07, "Se 4p": 0.36}}, "ground_state": {"method": "r²SCAN", "program": "our DFT code", "energy_above_hull_meV_per_atom": 20, "magnetic_order": "antiferromagnetic"}, "notes_on_the_results": {"notes": ["Within 1.5 eV of the Fermi level the density of states, per eV and atom and averaged over about 0.1 eV, is highest (1.21) at −1.35 eV. Within 1.5 eV of the Fermi level it is lowest (0.18) at +0.35 eV."]}, "run_times": {"this_property": ["Our DFT code, r²SCAN single point with density of states (8 atoms, 363 k-points, 2,205-point k-mesh for the density of states, spin-polarised): 21 s on 16 vCPUs (AMD EPYC)."]}}